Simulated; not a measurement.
{"formula": "YBi2NiO6", "space_group": "R3", "property": "Bader charges", "method": {"name": "r²SCAN+U (U = 2.4 eV on Ni), with Bader's analysis of the density", "program": "our DFT code", "known_error": "In our tests on over 100 crystals, our DFT code's and VASP's mean charges of an element differed by 0.01 e in the median, and by about 0.3 e at most, in perchlorates, where our DFT code's match a calculation with all the electrons."}, "notes": ["Sites are numbered by element in the order of the structure's list, and are given only where an element's atoms differ by 0.05 e or more.", "A Bader charge is not an oxidation state: in a salt it's usually smaller, and in an alloy it also counts how the atoms share the space.", "Our own script averages the atoms' charges, and gives any maximum of the density on a bond between two like atoms of a non-metal or metalloid to those atoms.", "The values leave out spin–orbit coupling.", "The remaining notes are on the crystal's structure and ground state.", "In our tests on oxides of divalent Mn or Ni, the gap in r²SCAN with a U was mostly too narrow, by up to 1.8 eV.", "r²SCAN+U can choose the wrong magnetic order, or give one to a crystal that really has none."], "caution": "The crystal's structure or ground state is in some doubt; see the notes after the results.", "values": {"mean_charges_e": {"Y": 2.2, "Bi": 2.0, "Ni": 1.36, "O": -1.26}, "charges_of_unlike_sites_e": {"Bi1": 2.1, "Bi2": 1.91}, "mean_basin_volumes_Å3": {"Y": 12.5, "Bi": 17.6, "Ni": 9.4, "O": 13.7}}, "structure": {"cell": {"a": 5.719, "c": 14.776}, "sites": [["Y", "3a", 0, 0, 0], ["Bi", "3a", 0, 0, 0.2144], ["Bi", "3a", 0, 0, 0.7256], ["Ni", "3a", 0, 0, 0.5113], ["O", "9b", 0.0155, 0.726, 0.6058], ["O", "9b", 0.0207, 0.4038, 0.778]], "relaxed_in": "r²SCAN+U (U = 2.4 eV on Ni)", "starting_structure": "a calculated one from the Alexandria database"}, "ground_state": {"method": "r²SCAN+U", "program": "our DFT code", "energy_above_hull_meV_per_atom": 143, "magnetic_order": "antiferromagnetic", "kind_of_order_is_decided_in_this_method": false}, "notes_on_the_results": {"notes": ["The remaining notes are on the crystal's structure and ground state.", "The magnetic order is undecided, since the lowest states are too close to rank with confidence.", "The gap depends on the order: in r²SCAN+U and on the same k-points, another state, with a net moment of 3.0 μB per formula unit, has a gap that is 0.06 eV narrower."]}, "run_times": {"this_property": ["Our DFT code, r²SCAN+U single point with Bader charges (20 atoms, 196 k-points, spin-polarised): 31 s on 16 vCPUs (AMD EPYC)."]}}